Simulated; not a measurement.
{"formula": "Zr4IrCu", "space_group": "Cmmm", "property": "relaxed structure and formation energy", "method": {"name": "r²SCAN", "program": "dft", "known_error": "On alloys and other crystals with few anions or none in our tests, it missed measured formation enthalpies by 0.05 eV per atom and volumes by 1.5% on average. Its competing phases and elements may have used any of our builds. Put on one zero, their energies agreed within 0.13 meV per atom in nine of ten, but about one magnetic run in fifty ended in another state."}, "notes": ["A learned potential took the relaxation's first steps, and DFT finished it. No distortion of lower symmetry was looked for, except any that an order of spins or orbitals brings, so the crystal may be unstable against one.", "The values with spin–orbit coupling rest on a further run, with no atom moved. All the others leave it out.", "The hull is built from a list of measured and predicted phases of these elements, in the same method. Most of those were relaxed by a learned potential and then loosely by DFT, which in a few left the potential's cell as it was.", "In our tests the cohesive energies of 22 transition metals missed by 0.4 eV per atom on average, and a compound carries its elements' errors in proportion.", "The states at the Fermi level are averaged over about 0.1 eV.", "A label such as Zr1 counts that element's sites, in the structure's order.", "The formation energy is relative to ω-Zr (lower in r²SCAN than its usual form), fcc Ir and fcc Cu."], "structure": {"cell": {"a": 4.65, "b": 10.735, "c": 4.645}, "sites": [["Zr", "4i", 0, 0.3469, 0], ["Zr", "4j", 0, 0.153, 0.5], ["Ir", "2a", 0, 0, 0], ["Cu", "2c", 0.5, 0, 0.5]], "relaxed_in": "r²SCAN", "before_relaxation": {"source": "a calculated one from the Open Quantum Materials Database", "space_group": "Cmmm", "cell": {"a": 4.664, "b": 10.752, "c": 4.664}, "sites": [["Zr", "4i", 0, 0.3466, 0], ["Zr", "4j", 0, 0.1535, 0.5], ["Ir", "2a", 0, 0, 0], ["Cu", "2c", 0.5, 0, 0.5]]}}, "values": {"formation_energy_eV_per_atom": -0.421, "energy_above_hull_meV_per_atom": 25, "cohesive_energy_eV_per_atom": 6.05, "band_gap_eV": 0.0, "states_at_fermi_level_per_eV_per_atom": 0.44, "unenhanced_sommerfeld_coefficient_mJ_per_K2_per_mol_of_atoms": 1.04, "density_g_per_cm3": 8.89, "volume_Å3_per_atom": 19.32, "magnetic_order": "none", "formation_energy_with_spin_orbit_eV_per_atom": -0.419, "band_gap_with_spin_orbit_eV": 0.0, "states_at_fermi_level_with_spin_orbit_per_eV_per_atom": 0.43, "dimensions_of_bonding": 3, "is_polar": false, "nearest_neighbours_Å": {"Zr–Ir": 2.84, "Zr–Cu": 2.85}, "neighbours": {"Zr1": "2 Cu at 2.85 Å, 2 Ir at 2.85 Å and 9 Zr (4 at 3.12 and 5 at 3.29 Å)", "Zr2": "2 Ir at 2.84 Å, 2 Cu at 2.85 Å and 9 Zr (4 at 3.12 and 5 at 3.29 Å)", "Ir": "8 Zr (4 at 2.84 and 4 at 2.85 Å) and 4 Cu at 3.29 Å", "Cu": "8 Zr at 2.85 Å and 4 Ir at 3.29 Å"}, "lowest_mixture_of_other_formulas": [{"formula": "Zr2Cu", "space_group": "I4/mmm", "share_of_atoms": 0.5, "formation_energy_eV_per_atom": -0.128, "structure_is_from": "the Materials Project"}, {"formula": "Zr2Ir", "space_group": "Pnma", "share_of_atoms": 0.5, "formation_energy_eV_per_atom": -0.765, "structure_is_from": "Alexandria"}], "energy_above_that_mixture_meV_per_atom": 25}, "notes_on_the_results": {"notes": ["Another structure of this formula, one from Alexandria in space group I422, lies 5 meV per atom below the crystal. That structure has a formation energy of −0.426 eV per atom and 19.4 Å³ per atom, and is listed with 6 atoms in its primitive cell. On its own mesh of k-points, that structure's gap is zero in r²SCAN.", "No lower state came from starting with parallel spins."]}, "run_times": {"relaxation_and_ground_state": ["The learned potential PET-MAD, first guess at the structure, which DFT may not use (6 atoms): 11 s on 4 vCPUs (Intel Xeon).", "r²SCAN single point, 5 runs (6 atoms): from 7 s (96 k-points, spin-polarised) to 38 s (864 k-points) on 4 vCPUs (Intel Xeon), summing to 1.9 min.", "r²SCAN relaxation (6 atoms, 320 k-points, 5 steps): 15 s on 4 vCPUs (AMD EPYC).", "r²SCAN single point with band energies (6 atoms, 420 k-points, bands at 302 k-points): 8 s on 16 vCPUs (AMD EPYC).", "r²SCAN single point with density of states (6 atoms, 192 k-points, 1,536-point k-mesh for the density of states): 14 s on 4 vCPUs (AMD EPYC).", "r²SCAN+SOC single point with density of states (6 atoms, 192 k-points, 1,536-point k-mesh for the density of states): 15 s on 16 vCPUs (AMD EPYC).", "Together these used 16 vCPU-minutes."]}}